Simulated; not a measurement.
{"formula": "K4NaPa3S8", "space_group": "R-3m", "property": "magnetic ground state among collinear orders", "method": {"name": "r²SCAN+rVV10", "program": "dft", "known_error": "On compounds of Ce, Yb and the actinides in our tests, it told rightly whether a magnet has a net moment or is an antiferromagnet in 29 of 41, and gave moments to 30 of 43 that have no magnetic order. Its competing phases and elements may have used any of our builds. Put on one zero, their energies agreed within 0.13 meV per atom in nine of ten, but about one magnetic run in fifty ended in another state."}, "notes": ["The moments are spins alone, and a site's is that within a sphere whose radius is about 0.4 of its atom's shortest bond.", "The values with spin–orbit coupling rest on a further run, with no atom moved and the spins started along c. All the others leave it out.", "The polarisation is averaged over about 0.1 eV.", "Few compounds of Pa have been made, so a missing competing phase is likelier than usual.", "A partly filled 5f shell has several states in r²SCAN, and a calculation can end in one that is up to 0.1 eV per atom above the lowest, with another gap and another ranking of the magnetic orders.", "The moments on protactinium are the spins alone, without the orbital moment, which opposes the spin and is usually as large or larger. The real moments on protactinium, and their order, may be quite different, or they may vanish.", "r²SCAN+rVV10 can give a metal moments that are too large, or that the real one lacks, and can choose the wrong order."], "caution": "Some of these results are doubtful; see the notes after them.", "values": {"magnetic_order": "ferromagnetic", "kind_of_order_is_decided_in_this_method": false, "net_moment_μB_per_formula_unit": 4.0, "magnetisation_T": 0.11, "site_moments_μB": {"Pa": 1.02}, "spin_polarisation_at_fermi_level_percent": 100, "whole_band_gap_of_the_insulating_spin_eV": 3.07, "with_spin_orbit": {"sizes_of_spin_moments_μB": {"Pa": 0.95}, "net_spin_moment_μB_per_formula_unit": 3.75}, "without_it_on_the_same_k_points": {"sizes_of_spin_moments_μB": {"Pa": 1.02}, "net_spin_moment_μB_per_formula_unit": 4.0}, "list_of_orders": [{"order": "parallel spins", "energy_meV_per_magnetic_atom": 0}, {"order": "spins opposed in none of the Pa–Pa pairs at 4.11 Å and all at 7.64 Å", "energy_meV_per_magnetic_atom": 1.6}, {"order": "spins opposed in 1/3 of the Pa–Pa pairs at 4.11 Å and 1/3 at 7.64 Å", "energy_meV_per_magnetic_atom": 34}, {"order": "spins opposed in 1/3 of the Pa–Pa pairs at 4.11 Å and 1/6 at 7.64 Å", "energy_meV_per_magnetic_atom": 34}]}, "structure": {"cell": {"a": 8.145, "c": 21.912}, "sites": [["K", "3a", 0, 0, 0], ["K", "9e", 0.5, 0, 0], ["Na", "3b", 0, 0, 0.5], ["Pa", "9d", 0.5, 0, 0.5], ["S", "6c", 0, 0, 0.2356], ["S", "18h", 0.1593, 0.8407, 0.0976]], "relaxed_in": "r²SCAN+rVV10", "starting_structure": "a calculated one from the Alexandria database"}, "ground_state": {"method": "r²SCAN+rVV10", "program": "dft", "energy_above_hull_meV_per_atom": 35}, "notes_on_the_results": {"notes": ["By their coarse meshes of k-points, the list's energies can be several meV off.", "The magnetic order is undecided, since the lowest states are too close to rank with confidence. One of them has opposed spins and no net moment, and the values are for another.", "This is the lowest state found from eight collinear starts. The list's distances and energies, per Pa, are from rougher runs with fewer k-points, on the structure relaxed from parallel spins. With the two compared states relaxed and with the full k-points, the best other state lies 2.0 meV per Pa higher. The list leaves out further states, from +35 up.", "It is a half-metal, with its gap in the minority spin. r²SCAN puts the filled 5f levels of protactinium too high and the empty ones too low, which can close a gap, and then makes its magnetic order and spin polarisation unreliable.", "Spin–orbit coupling takes the ground state's density of states at the Fermi level from 0.37 to 0.67 per eV per atom. So large a change may come from a sharp peak, and is then unreliable."]}}